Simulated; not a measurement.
{"formula": "Na2MgZnSb2", "space_group": "Ibam", "property": "band gap", "method": {"name": "HSE06, without phonons or spin–orbit coupling, but for the values that name the coupling", "program": "dft", "known_error": "In our tests on 27 semiconductors to which it gave under 1 eV, HSE06 missed the measured gap by 0.2 eV on average."}, "notes": ["The change that spin–orbit coupling makes to the gap is from HSE06 made self-consistent with it.", "In our tests on 16 gaps under 4 eV, HSE06 with the coupling was 0.2 eV narrower than measured on average, and it can be 1 eV narrower in an ionic crystal.", "Coordinates of k are in the reciprocal axes of the conventional cell."], "structure": {"cell": {"a": 6.289, "b": 15.033, "c": 6.448}, "sites": [["Na", "8j", 0.2462, 0.3237, 0], ["Mg", "4a", 0, 0, 0.25], ["Zn", "4b", 0.5, 0, 0.25], ["Sb", "8j", 0.2395, 0.6123, 0]], "relaxed_in": "r²SCAN+rVV10", "starting_structure": "a calculated one from the Alexandria database"}, "values": {"band_gap_eV": 0.97, "gap_type": "indirect", "valence_top_at": "Γ", "conduction_bottom_at": "zone-boundary point k = (0, 1, 0)", "least_direct_gap_eV": 1.21, "least_direct_gap_at": "zone-boundary point k = (0, 1, 0)", "band_gap_with_spin_orbit_eV": 0.76, "least_direct_gap_with_spin_orbit_eV": 1.03}, "ground_state": {"method": "r²SCAN+rVV10", "program": "dft", "energy_above_hull_meV_per_atom": 9, "band_gap_eV": 0.64, "band_gap_with_spin_orbit_eV": 0.45, "magnetic_order": "none"}, "run_times": {"this_property": ["HSE06 single point, 2 runs (12 atoms): 11 s (64 k-points) and 29 s (16 k-points) on 16 vCPUs.", "HSE06+SOC single point (12 atoms, 16 k-points): 24 s on 16 vCPUs (AMD EPYC).", "Together these used 17 vCPU-minutes."]}}